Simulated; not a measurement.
{"property": "core-level binding energies and their shifts (XPS)", "surface": "hydroxylated monoclinic ZrO₂(-111), with 4.5 bridging OH per nm²", "species": "Hthd (2,2,6,6-tetramethyl-3,5-heptanedione (enol)), after a reaction on the surface. It is split into C11H19O2 (bonded to the surface's Zr) and H (bonded to the surface's O). Within the adsorbate 1 O–H bond opened. Within the slab 1 Zr–O bond opened.", "structure_from": "r²SCAN+rVV10 in our DFT code relaxed it, after a search with a learned potential. That search was for the whole adsorbate and met this product on the way, so other products may lie lower, and the barrier to it wasn't calculated. In that functional it lies at -1.92 eV from the clean slab and the free adsorbate.", "series": ["Core levels of the products of the adsorption of the β-diketones on hydroxylated monoclinic ZrO₂(-111), with 4.5 bridging OH per nm², changing the end groups", "Core levels of the products of the adsorption of Hthd on hydroxylated crystalline oxides, changing the oxide"], "slab": "The slab was cut from the bulk crystal, with 3 trilayers, of which the lowest is held. Water was split on it, at places that were sought with the learned potential PET-MAD and ranked in r²SCAN+rVV10. Its back has the same ending, which is held too. Its pattern was then repeated in a wider cell. Here its cell has 36 H, 106 O, 48 Zr and 11 C in all, on 1.77 nm², which makes 0.56 of the added species per nm². Every OH bridges two Zr, whereas half of those on the like face of HfO₂ are terminal, so the two differ in their sites as well as their cation.", "definition": "A binding energy is the energy that takes one electron out of that atom's core shell, with the other electrons relaxed and the nuclei held, as in the main line of an X-ray photoelectron spectrum (XPS). It counts from the clean face's vacuum level, with the substrate's own lines held where they are on the clean face, as spectra are aligned in practice. A measured spectrum counts from the sample's Fermi level, and so lies several eV lower, so it's the distances between the lines here, the substrate's included, that compare with one. A shift is this line less the other, so that a positive one is a higher binding energy. Its initial-state part is the change in the depth of the shell's Kohn–Sham level without a hole, and its final-state part is the rest, which is negative where the hole is better screened. Satellites, multiplets and vibrations are left out.", "method": "Plane-wave PAW DFT in VASP 6.6.1, in r²SCAN, HSE06 and PBEsol, all on that one structure, with a cutoff of 450 eV, real-space projectors, Gaussian smearing of 0.05 eV, the Γ point, and the Coulomb kernel cut off across the vacuum. The PAW files are H, O, Zr_sv and C. Each energy is the difference of two self-consistent total energies, with and without the hole (ΔSCF). The hole is spherical and has no spin, and the rest of the core is frozen. The runs have no spin. The electron leaves the slab. Our own classical correction turns the thin slab, with a hole in every cell, into a thick solid with one hole. It treats the hole as a charge in a layered dielectric (after Komsa and Pasquarello, Phys. Rev. Lett. 110, 095505, 2013), whose permittivity is the slab's own answer to a field in r²SCAN. With a hole the bands' fillings are held, with few or no empty bands, so VASP's warnings of too few bands and of their order are expected. The energy is minimised until a step gains under 3 meV, or for at most 16 steps (twice, if those still gain over 30), in PBEsol from the ground state's orbitals, and then in each other functional from the last one's. That aims at the state which grows out of the ground state, though where the hole pulls an empty level down, electrons can drift into it. Charges are Bader's, from critic2, and count the hole's own. They're only a rough guide to a shift, since a hole makes its atom's basin swell, and the border between two atoms of one element moves easily. So a species' gain of Bader electrons overstates what the hole draws from the slab, most of all where its atom is bonded to the surface. A bond here is a distance within about 0.4 Å of the sum of two covalent radii.", "scale": "The calculation gives only differences, so each functional is made to match one measured line of each element, which no shift depends on: O 1s at 539.9 eV in H2O gas (as given by Ozaki et al., 2016); C 1s at 290.84 eV in CH4 gas (as given by Wang and Chong, 2025); Zr 3d5/2 at 178.8 eV from the Fermi level in zirconium (as given by the X-Ray Data Booklet), with HSE06 made to match r²SCAN on ZrCl4 gas instead. ", "known_errors": "Our lab check was on OH, water and small molecules on oxides, half of them on TiO₂. r²SCAN missed 14 measured shifts between two lines of one element in one sample by 0.30 eV on average, or 11% of their mean size (HSE06 by 0.31 eV and PBEsol by 0.29 eV), and by 1.1 at most, and had the right sign in 14 of the 14 of 0.2 eV or more. It missed 4 distances between lines of unlike elements by 0.34 eV on average, or 0.16% (HSE06 by 0.26 eV and PBEsol by 0.53 eV), and by 0.5 at most. That met our own marks. It had no case like this one, with such a species on this sort of substrate, so these values' errors may be larger. A transition metal's own line in a compound is less sure: r²SCAN missed 6 measured shifts of Ti, Cr, Fe and Co between gases by 0.45 eV on average, or 18% (HSE06 by 0.30 eV). The scale of Zr is set in a metallic crystal, and carries over to other materials less well. On such scales r²SCAN's binding energies of gases were off from measurements by -0.1 to +0.1 eV for Sn, -1.2 to -0.3 eV for Ti, -1.1 to -0.3 eV for Cr, +0.3 to +0.4 eV for Fe and +0.2 to +0.9 eV for Co (at most 0.3%), and no other element was tested. A distance between such a line and another element's has that error too, and shifts between like compounds should be surer. On the molecules by which we chose the PAW files, r²SCAN's shifts differed on average from those of all-electron PySCF, whose whole core relaxes, by 0.03 eV for O (2%; 8 molecules; 0.05 eV in the final-state part alone), 0.05 eV for C (1%; 10 molecules; 0.03 eV in the final-state part alone) and 0.05 eV for Zr (2%; 4 molecules; 0.05 eV in the final-state part alone). In tests on a few insulators and semiconductors, a line moved by 0.03 eV on average and 0.16 at most with the holes twice as far apart, at the same coverage (21 holes, in PBEsol); by 0.03 eV on average and 0.10 at most with a thicker slab (9 holes, in PBEsol); by 0.01 eV on average and 0.08 at most with a finer k-mesh (15 holes, in PBEsol); by 0.03 eV on average and 0.13 at most with a cutoff of 600 eV and exact projectors (9 holes, in r²SCAN). Between our thin slabs of one compound, the distance of the substrate's own lines from each other varies by up to about 0.4 eV (0.7 in SrTiO₃). No shift of a surface species from a free molecule was checked against measurements, and such a one also has the error of the face's vacuum level. The lines are for this coverage, and include the field of the species in the other cells. In three PBEsol tests outside metals, a quarter of the coverage moved a line by 0.14 to 0.37 eV, or 14 to 27% of the species' change to the vacuum level. A line also depends on its structure: bonds 0.02 Å shorter moved one molecule's Hf 4f by 0.22 eV.", "substrate": {"about": "Its own lines are of a hole on one atom near the clean slab's middle, which is only 5 Å under its outermost atoms, moved by their initial-state shifts to the mean of that element's atoms there.", "binding_energy_eV": {"Zr 3d5/2": {"r²SCAN": 186.1, "HSE06": 186.12, "PBEsol": 185.78}, "O 1s": {"r²SCAN": 534.66, "HSE06": 534.63, "PBEsol": 534.83}}, "standard_deviation_of_those_atoms'_levels_in_r²SCAN_eV": {"Zr": 0.05, "O": 0.22}, "electronic_permittivity_in_the_slab's_middle_in_r²SCAN": 4.9, "change_of_the_vacuum_level_from_the_clean_face's_in_r²SCAN_eV": -0.45}, "lines": [{"line": "O 1s", "atom": "O1", "which_is": "O in C11H19O2, bonded to C, and to Zr of the surface", "atoms_like_it_with_itself": 2, "bond_lengths_ang": {"C": [1.29], "surface Zr": [2.24]}, "hydrogen_bonds": ["accepted from O, 1.61 Å from the H"], "height_over_the_clean_face's_outermost_heavy_atom_ang": 0.9, "binding_energy_eV": {"r²SCAN": 536.3, "HSE06": 536.24, "PBEsol": 536.39}, "shifts": [{"from": "the substrate's own line", "eV": {"r²SCAN": 1.64, "HSE06": 1.61, "PBEsol": 1.56}, "initial-state_part_in_r²SCAN_eV": 0.9, "final-state_part_in_r²SCAN_eV": 0.74}, {"from": "free Hthd's O bonded to C", "eV": {"r²SCAN": -0.66, "HSE06": -0.69, "PBEsol": -0.69}, "initial-state_part_in_r²SCAN_eV": 0.53, "final-state_part_in_r²SCAN_eV": -1.19}], "in_r²SCAN": {"bader_charge_without_and_with_the_hole_e": [-1.28, -0.77], "species'_gain_of_bader_electrons_with_the_hole": 0.19, "range_of_the_like_atoms'_initial-state_shifts_from_this_one_eV": [0.0, 0.08], "correction_for_the_hole's_images_already_included_eV": 2.15}}, {"line": "C 1s", "atom": "C2", "which_is": "C in C11H19O2, bonded to O and 2 C", "atoms_like_it_with_itself": 2, "bond_lengths_ang": {"O": [1.29], "C": [1.39, 1.53]}, "height_over_the_clean_face's_outermost_heavy_atom_ang": 2.1, "doubt": "Its energy was slow to settle, probably as electrons drifted into a level that the hole pulls down. So every functional's value may include some or all of that transfer, and a measured line may be split, or lie higher. ", "binding_energy_eV": {"r²SCAN": 291.49, "HSE06": 291.7, "PBEsol": 291.45}, "shifts": [{"from": "free Hthd's C bonded to O and 2 C (the mean of 2 such atoms, at 292.26 eV in r²SCAN, which lie from 292.21 to 292.31)", "eV": {"r²SCAN": -0.77, "HSE06": -0.76, "PBEsol": -0.81}, "initial-state_part_in_r²SCAN_eV": 0.5, "final-state_part_in_r²SCAN_eV": -1.27}], "in_r²SCAN": {"bader_charge_without_and_with_the_hole_e": [0.77, -0.38], "species'_gain_of_bader_electrons_with_the_hole": 0.19, "range_of_the_like_atoms'_initial-state_shifts_from_this_one_eV": [0.0, 0.16], "correction_for_the_hole's_images_already_included_eV": 2.23}}, {"line": "C 1s", "atom": "C3", "which_is": "C in C11H19O2, bonded to 3 H and C", "atoms_like_it_with_itself": 6, "bond_lengths_ang": {"H": [1.09, 1.09, 1.09], "C": [1.53]}, "height_over_the_clean_face's_outermost_heavy_atom_ang": 2.3, "binding_energy_eV": {"r²SCAN": 289.53, "HSE06": 289.58, "PBEsol": 289.5}, "shifts": [{"from": "free Hthd's C bonded to 3 H and C (the mean of 6 such atoms, at 290.37 eV in r²SCAN, which lie from 290.15 to 290.46)", "eV": {"r²SCAN": -0.84, "HSE06": -0.82, "PBEsol": -0.89}, "initial-state_part_in_r²SCAN_eV": 0.18, "final-state_part_in_r²SCAN_eV": -1.02}], "in_r²SCAN": {"bader_charge_without_and_with_the_hole_e": [0.0, -1.11], "species'_gain_of_bader_electrons_with_the_hole": 0.09, "range_of_the_like_atoms'_initial-state_shifts_from_this_one_eV": [-0.12, 0.21], "correction_for_the_hole's_images_already_included_eV": 2.26}}, {"line": "C 1s", "atom": "C4", "which_is": "C in C11H19O2, bonded to H and 2 C", "atoms_like_it_with_itself": 1, "bond_lengths_ang": {"H": [1.08], "C": [1.39, 1.42]}, "height_over_the_clean_face's_outermost_heavy_atom_ang": 2.6, "binding_energy_eV": {"r²SCAN": 288.92, "HSE06": 288.94, "PBEsol": 289.0}, "shifts": [{"from": "free Hthd's C bonded to H and 2 C", "eV": {"r²SCAN": -0.8, "HSE06": -0.8, "PBEsol": -0.83}, "initial-state_part_in_r²SCAN_eV": 0.35, "final-state_part_in_r²SCAN_eV": -1.15}], "in_r²SCAN": {"bader_charge_without_and_with_the_hole_e": [-0.05, -1.26], "species'_gain_of_bader_electrons_with_the_hole": 0.15, "correction_for_the_hole's_images_already_included_eV": 2.25}}, {"line": "C 1s", "atom": "C5", "which_is": "C in C11H19O2, bonded to 4 C", "atoms_like_it_with_itself": 2, "bond_lengths_ang": {"C": [1.53, 1.53, 1.54, 1.54]}, "height_over_the_clean_face's_outermost_heavy_atom_ang": 2.9, "binding_energy_eV": {"r²SCAN": 290.15, "HSE06": 290.25, "PBEsol": 290.24}, "shifts": [{"from": "free Hthd's C bonded to 4 C (the mean of 2 such atoms, at 290.85 eV in r²SCAN, which lie from 290.72 to 290.98)", "eV": {"r²SCAN": -0.7, "HSE06": -0.7, "PBEsol": -0.73}, "initial-state_part_in_r²SCAN_eV": 0.23, "final-state_part_in_r²SCAN_eV": -0.93}], "in_r²SCAN": {"bader_charge_without_and_with_the_hole_e": [0.07, -1.0], "species'_gain_of_bader_electrons_with_the_hole": 0.11, "range_of_the_like_atoms'_initial-state_shifts_from_this_one_eV": [0.0, 0.09], "correction_for_the_hole's_images_already_included_eV": 2.34}}, {"line": "Zr 3d5/2", "atom": "Zr6", "which_is": "surface Zr bonded to 6 O, and to O of the species", "atoms_like_it_with_itself": 2, "bond_lengths_ang": {"O": [2.06, 2.08, 2.1, 2.11, 2.25, 2.35], "species O": [2.35]}, "height_over_the_clean_face's_outermost_heavy_atom_ang": -1.5, "binding_energy_eV": {"r²SCAN": 186.12, "HSE06": 186.15, "PBEsol": 185.81}, "shifts": [{"from": "the substrate's own line", "eV": {"r²SCAN": 0.01, "HSE06": 0.03, "PBEsol": 0.02}, "initial-state_part_in_r²SCAN_eV": -0.02, "final-state_part_in_r²SCAN_eV": 0.03}], "in_r²SCAN": {"bader_charge_without_and_with_the_hole_e": [2.67, 2.72], "range_of_the_like_atoms'_initial-state_shifts_from_this_one_eV": [0.0, 0.27], "correction_for_the_hole's_images_already_included_eV": 1.87}}, {"line": "O 1s", "atom": "O7", "which_is": "surface O bonded to 2 H and Zr", "atoms_like_it_with_itself": 1, "bond_lengths_ang": {"H": [0.96, 1.0], "Zr": [2.3]}, "hydrogen_bonds": ["donated to O, 1.61 Å from the H"], "height_over_the_clean_face's_outermost_heavy_atom_ang": 0.5, "binding_energy_eV": {"r²SCAN": 538.56, "HSE06": 538.55, "PBEsol": 538.44}, "shifts": [{"from": "the substrate's own line", "eV": {"r²SCAN": 3.9, "HSE06": 3.92, "PBEsol": 3.61}, "initial-state_part_in_r²SCAN_eV": 2.02, "final-state_part_in_r²SCAN_eV": 1.88}], "in_r²SCAN": {"bader_charge_without_and_with_the_hole_e": [-1.34, -0.84], "correction_for_the_hole's_images_already_included_eV": 2.05}}], "agreement_of_the_functionals": {"shifts_whose_sign_they_agree_on": 7, "shifts_whose_sign_they_disagree_on": 0, "other_shifts_within_0.1_eV_of_zero_in_one_or_more": 1, "their_mean_span": "0.08 eV, or 7% of the shifts' mean size"}, "clean_face's_top_atoms'_binding_energies_in_r²SCAN_eV": ["O bonded to H and 2 Zr, 0.0 Å deep: 535.68", "O bonded to H and 2 Zr, 0.3 Å deep: 536.22", "Zr bonded to 7 O, 1.2 Å deep: 186.55", "O bonded to 3 Zr, 1.2 Å deep: 534.07", "Zr bonded to 6 O, 1.7 Å deep: 185.88", "O bonded to 4 Zr, 2.6 Å deep: 534.58", "Zr bonded to 7 O, 2.0 Å deep: 186.24", "O bonded to 3 Zr, 1.8 Å deep: 534.34", "O bonded to 3 Zr, 2.8 Å deep: 534.17"], "structure": {"about": "In Å, with z along the outward normal. The atoms with lines are numbered, and the rest of the species and the slab's nearest atoms follow.", "cell_ang": [[14.652, 0.0, 0.0], [-6.001, 12.108, 0.0], [0.0, 0.0, 25.0]], "atoms": ["O1 0.00 0.00 0.00", "C2 0.26 -0.47 1.18", "C3 -1.91 -4.95 1.39", "C4 -0.32 -1.62 1.70", "C5 1.21 0.39 2.01", "Zr6 -1.79 -3.11 -2.41", "O7 -2.54 0.39 -0.40", "C -3.47 -2.98 1.49", "C -2.06 -3.49 1.84", "C -1.86 -3.40 3.35", "C -1.10 -2.61 1.03", "O -1.05 -2.81 -0.21", "C 2.60 0.26 1.37", "C 1.29 -0.03 3.48", "C 0.74 1.85 1.92", "H -3.59 -1.93 1.76", "H -4.21 -3.56 2.05", "H -3.67 -3.11 0.42", "H -0.93 -5.35 1.67", "H -2.00 -5.03 0.31", "H -2.68 -5.56 1.86", "H -2.04 -2.40 3.73", "H -0.86 -3.72 3.65", "H -2.58 -4.07 3.84", "H -0.20 -1.76 2.76", "H 2.59 0.59 0.33", "H 3.31 0.88 1.92", "H 2.95 -0.77 1.39", "H 1.98 0.64 4.00", "H 0.32 0.04 3.98", "H 1.68 -1.04 3.59", "H 1.44 2.49 2.46", "H -0.25 1.98 2.38", "H 0.69 2.18 0.88", "H -2.73 1.26 -0.03", "H -1.59 0.16 -0.16", "H 0.77 -2.17 -0.76", "O -2.07 -3.47 -4.42", "O 0.19 -3.64 -2.74", "O -3.68 -3.82 -1.80", "O -1.23 -1.09 -2.18", "Zr 0.63 0.04 -2.15", "O -1.65 -5.33 -2.06", "Zr -2.77 0.26 -2.69", "O -3.46 -1.67 -3.21", "O 2.68 0.71 -2.09", "H -5.01 -1.35 -0.65", "H -2.05 -7.42 -0.62", "H -5.71 -4.46 -0.48", "O 1.52 -1.78 -1.23", "O 0.63 2.21 -1.77", "O -4.75 0.73 -2.17", "O -2.81 2.39 -2.50", "O -5.79 -1.64 -1.15", "H 1.59 -4.42 -0.48", "O -2.81 -7.69 -1.14", "Zr -3.80 -5.97 -2.13", "O -5.69 -5.34 -0.87"]}, "run_times": ["the ground state of a slab in VASP, in PBEsol and then r²SCAN and then HSE06, with its answer to a field (201 atoms): 6,695 s on 16 vCPUs (Intel Xeon).", "a core hole of a slab in VASP, in PBEsol and then r²SCAN and then HSE06, 7 runs (201 atoms): 3,496 to 5,761 s each on 16 vCPUs (AMD EPYC, Intel Xeon)."]}